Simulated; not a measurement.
{"formula": "Sc3Au2Al4", "space_group": "C2/m", "property": "optical response and colour of a metal", "method": {"name": "r²SCAN", "program": "dft", "known_error": "In our tests on 21 metals, its reflectance near 633 nm missed the measured one by 4 percentage points in the median, but by 19 to 28 in copper, TiN and AuAl₂, and in an earlier test by 38 in VN."}, "notes": ["The spectrum is that of independent particles, without local fields or spin–orbit coupling. The free electrons' damping isn't calculated, but taken as 0.1 eV. The transitions between bands are smeared by 0.1 eV, and their lifetimes, which would smooth peaks and dips, are left out.", "A reflectance is a flat surface's at normal incidence, and the colour is that of its mirror reflection in daylight. They and ε are means over polarisations. The film is free-standing and has that mean ε, and the sunlight is AM1.5G. The sphere is far smaller than the wavelength, and a value for a range is a mean over photon energy. The dip is the lowest clear local minimum from 390 to 750 nm, and its place is only rough.", "r²SCAN puts the filled d bands of Au too high, so any transitions from them begin too low, in a true metal by some tenths of an eV.", "The lowest plasmon is taken as the first energy at which ε₁ rises through zero with an ε₂ under 2, or under 5 if that zero is sharp. The strongest peak of energy loss can lie far higher. Over 8 eV ε₁ often grazes zero, so the plasmon can be many eV wide, and another zero could have counted. Its energy hasn't been tested against measurement."], "structure": {"cell": {"a": 10.07, "b": 4.449, "c": 8.309, "beta": 116.94}, "sites": [["Sc", "2a", 0, 0, 0], ["Sc", "4i", 0.3334, 0, 0.3344], ["Au", "4i", 0.3906, 0, 0.7227], ["Al", "4i", 0.0446, 0, 0.3757], ["Al", "4i", 0.269, 0, 0.9325]], "relaxed_in": "r²SCAN", "starting_structure": "a calculated one from the Alexandria database"}, "values": {"unscreened_plasma_energy_of_free_electrons_eV": 3.5, "least_unscreened_plasma_energy_over_polarisations_eV": 2.92, "polarisation_of_plasmon_and_onset": "in the direction in which the crystal conducts best", "lowest_plasmon_eV": 13.47, "interband_onset_eV": null, "reflectance_percent": {"450 nm": 41, "550 nm": 49, "633 nm": 53, "650 nm": 54}, "permittivity_at_633_nm": {"ε1": -2.3, "ε2": 15}, "dip_in_reflectance": {"wavelength_nm": 440, "reflectance_percent": 41}, "interband_ε2": {"0.5 eV": 78, "0.75 eV": 49, "1 eV": 29, "1.25 eV": 27, "1.5 eV": 22, "2 eV": 15, "3 eV": 12, "5 eV": 10}, "plasmonic_quality_−ε1/ε2_at_633_nm": 0.15, "colour_CIELAB": {"L*": 75, "a*": 1, "b*": 8, "C*": 8}, "sunlight_absorbed_by_an_opaque_piece_percent": 43, "daylight_through_a_10_nm_film_percent": 32, "width_of_hyperbolic_range_eV": 0.0, "absorption_of_a_small_sphere_in_water_um2_per_um3": {"400 to 700 nm": 18, "700 to 1350 nm": 5.7}, "mean_interband_ε2_from_800_to_2500_nm": 38}, "ground_state": {"method": "r²SCAN", "program": "dft", "energy_above_hull_meV_per_atom": 46, "magnetic_order": "none"}, "notes_on_the_results": {"notes": ["The free electrons' plasma energy is 3.50 eV (4.3 nearly perpendicular to the bc plane, 3.2 at 7° from c and 2.9 along b). The plasmon is given for light polarised in the direction in which the crystal conducts best. That polarisation's ε₁ first rises through zero at 2.64 eV, but with an ε₂ of 9.2 that is too damped to count as a plasmon. The lowest zero that is sharp, or has little loss, is the plasmon at 13.47 eV.", "Up to 8 eV, the mean ε₂ of the transitions between bands has a local peak of 14 at 3.3 eV. For light polarised in the direction in which the crystal conducts best, the ε₂ of the transitions between bands is already over 1 at 0.3 eV, the lowest energy that is looked at, so no onset is given. A clear window, in which it stays under 1 just above the plasmon, is looked for only where the plasmon lies under 5 eV.", "At 633 nm, by axis, ε is −5.0 + 14i at 58° from c, −2.7 + 15i at 31° from a and 0.70 + 17i along b. Depending on the polarisation, the reflectance runs from 51 to 56%, a contrast of 5 points.", "The absorption of a small sphere of it in water has no strong, clear peak between 0.5 and 5 eV, but rises to 54 μm² per μm³ by 5 eV. The sphere's plasmon needs ε₁ near −3.5 and a small ε₂.", "From 1.82 eV to 2.69 eV, ε₁ is negative for one polarisation and positive for another, and that is the widest of several such stretches. But to count as hyperbolic it has to be larger in size than ε₂ in both, and no such range is 0.05 eV wide. Within that stretch it comes nearest at 2.50 eV, where ε is −1.8 + 9.8i at 55° from a and 2.1 + 12i at 28° from c."]}, "run_times": {"this_property": ["r²SCAN single point with independent-particle optics (9 atoms, 400 k-points, 200-point k-mesh for the optics, 107 bands, k·p interpolation between the k-points): 90 s on 4 vCPUs (AMD EPYC)."]}}